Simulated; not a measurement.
{"material": "amorphous SiO₂/largely crystalline HfO₂ with an oxide layer of 75% Mo and 25% Gd", "family": "dipole layers between amorphous silica and largely crystalline hafnia", "design": {"dopant": "Mo", "codopant": "Gd", "share": 25}, "added_cations_1e14_per_cm2": {"Gd": 1.81, "Mo": 5.44}, "method": "Learned potentials made this structure. NEP89 quenched the two films, and PET-MAD relaxed them, and then, with every mass set to 25 u, melted the middle of the stack at 5000 K, held it at 3200 K for 4.5 ps, cooled it to 1400 K in 9 ps and then to 100 K, and relaxed it. r²SCAN in VASP at 420 eV (PAW, Γ point, dipole correction) then relaxed it for up to 12 steps, towards 0.12 eV/Å. Atoms tagged 0 stayed where the potentials put them, and those tagged 2 moved as one body. A threshold shift is the vacuum step of a blank, which is the same stack with a layer of HfO₂, less this stack's. The learned potential is poor for open 4f shells, so it melted Y in place of Gd, and only the DFT relaxation tells the two apart. There Gd is trivalent, with its 4f electrons held in the core, so their levels are left out of the gap. Our DFT code has no PAW file of Eu, Gd or Yb with 4f in the core, so VASP calculated these cells. The undoped ones are our DFT code's.", "check_against_measurements": "This method missed its check: for six elements, differences between mean shifts were 0.32 V off, where 0.25 was allowed and predicting no change gives 0.44. That supports a large change's direction, and not its size. The other quantities are unchecked. Measured with Gd alone, in other stacks: about −0.35 V from a cap of unknown dose, though +0.11 V without the gate's silicon overlayer (Caraveo-Frescas et al., Applied Physics Letters, 2012). No measured shift was compared for Mo.", "limits": "There is no silicon channel, gate metal or fixed charge, and the layer was put at the interface by hand. The potentials have no explicit long-range electrostatics. PET-MAD's energies favour large dipoles more than r²SCAN's do, so it probably exaggerates differences between layers. The slab's free faces can set its gap. The melt's height is fixed by an assumed volume for each oxide, which the added thickness mostly repeats.", "note": "This is one small glass. Its step scatters from glass to glass by 0.6 to 1.2 V, depending on the layer, so only the mean of many is a prediction. A state's shares are of its weight inside VASP's PAW spheres, and another division would give other shares.", "zero_of_the_shifts": "The blank only adds HfO₂ to HfO₂, which should shift nothing, yet its vacuum step lies 0.26 ± 0.05 V from that of the stack with no layer, for an unknown cause. So the zero of these shifts is unsure by about that much, and those from the blank were mostly more negative than the measured ones.", "threshold_shift_of_all_cells_V": {"mean": -0.372, "standard_error": 0.076, "cells": 127, "mean_from_the_stack_with_no_layer": -0.111}, "r2SCAN": {"vacuum_step_hafnia_less_silica_eV": -1.056, "slab_gap_eV": 2.655, "highest_filled_state_shares": {"O": 0.92, "Si": 0.0, "Hf": 0.05, "Mo": 0.02, "Gd": 0.01}, "lowest_empty_state_shares": {"O": 0.23, "Si": 0.0, "Hf": 0.08, "Mo": 0.69, "Gd": 0.0}, "threshold_shift_V": -0.469, "largest_force_left_eV_per_angstrom": 0.749, "dopants": {"Gd": {"effective_coordination_number": 5.65, "oxygen_bond_angstrom": 2.298, "share_of_its_oxygens_on_Si": 0.15, "share_of_its_oxygens_on_Hf": 0.23}, "Mo": {"effective_coordination_number": 4.28, "oxygen_bond_angstrom": 1.816, "share_of_its_oxygens_on_Si": 0.04, "share_of_its_oxygens_on_Hf": 0.54}}, "Si_O_Si_bridges": 47, "oxygens_on_one_Si": 2, "O_O_bonds": 0}, "structure_from_the_learned_potentials": {"cell_angstrom": [10.5, 10.5, 30.0], "elements": "O Si Si O O O Si O O O O Si O Si Si O Si Si O O O Si Si O O O O O O O O O Si O O O Si Si O O O Si O O O O Si O Si O Si O O O O Si O O Si Si O O Si Si O O Si O Si O O O Hf O O Hf O O Hf O O O Hf Hf Hf O O Hf O O Hf O O Hf O O O Hf O O O O O O Hf Hf O O O O O O O O O O O Hf Hf O O O O O O Hf Hf O O Hf O O Hf Hf Hf O O O O Hf O Hf Hf Hf O O O O O O O Mo O Mo Mo O O O O Gd O Mo O O Mo Gd O O O O Mo O O", "tags": "11011110011110101111101110110111100101000000001100000110011111001001000012212211222112212211122211111112211121121222122111212212221122222111122111111111111111111111111111111", "positions_angstrom": [[1.63, 2.655, 9.485], [1.857, 8.147, 9.264], [0.545, 3.571, 8.676], [0.73, 2.225, 11.968], [10.277, 4.379, 9.867], [8.464, 2.713, 11.682], [4.895, 2.532, 11.525], [4.433, 6.752, 5.089], [5.133, 9.379, 5.585], [8.254, 9.724, 10.357], [4.862, 5.497, 9.33], [9.568, 5.625, 10.637], [9.305, 0.439, 12.475], [8.955, 9.348, 6.725], [5.379, 10.229, 13.011], [5.259, 4.156, 5.145], [0.276, 7.848, 11.997], [8.371, 9.66, 11.983], [1.095, 8.171, 13.328], [5.141, 2.179, 9.926], [8.309, 5.232, 11.607], [8.358, 6.497, 7.979], [3.798, 9.933, 10.781], [5.988, 3.677, 11.924], [3.327, 3.01, 11.613], [4.256, 7.725, 7.526], [8.993, 6.604, 9.466], [0.152, 6.26, 11.635], [6.817, 6.023, 7.903], [5.178, 1.274, 12.522], [9.224, 8.34, 12.275], [6.91, 9.729, 12.699], [5.812, 0.874, 9.184], [9.848, 2.943, 7.701], [9.446, 10.3, 7.939], [4.199, 9.383, 12.258], [4.066, 5.213, 5.523], [2.09, 2.148, 10.965], [5.896, 3.523, 7.555], [5.955, 1.586, 5.63], [10.474, 4.151, 5.412], [6.244, 3.152, 6.009], [1.408, 8.662, 7.762], [2.59, 8.597, 5.522], [10.284, 9.016, 5.8], [8.441, 7.936, 7.299], [7.449, 3.916, 11.255], [9.856, 1.257, 10.005], [6.064, 0.06, 6.243], [7.864, 3.404, 5.823], [1.165, 8.214, 6.229], [2.559, 4.74, 5.075], [1.379, 4.453, 7.578], [7.392, 1.192, 9.029], [2.707, 0.65, 10.878], [1.242, 4.994, 6.027], [0.971, 6.608, 6.058], [2.445, 6.617, 9.068], [9.717, 1.706, 11.547], [8.742, 0.336, 9.279], [5.292, 10.234, 10.198], [7.176, 4.083, 9.664], [9.262, 3.897, 6.487], [3.867, 6.323, 8.316], [3.184, 8.914, 9.74], [5.434, 0.229, 7.743], [4.122, 8.143, 5.928], [0.806, 8.393, 10.494], [6.134, 4.733, 8.616], [9.126, 5.378, 7.129], [7.634, 10.082, 6.086], [3.843, 5.244, 7.122], [0.36, 2.491, 19.22], [5.647, 7.723, 23.108], [5.646, 10.446, 22.915], [4.114, 2.736, 18.87], [9.147, 7.722, 23.107], [7.399, 5.237, 24.869], [8.686, 0.185, 17.207], [0.448, 3.827, 20.968], [9.149, 10.446, 22.915], [0.396, 2.796, 24.919], [9.147, 3.944, 24.496], [9.155, 4.87, 20.833], [7.383, 2.419, 19.527], [3.896, 5.237, 24.87], [9.145, 2.472, 23.107], [4.214, 7.655, 19.525], [3.896, 8.045, 24.922], [7.396, 2.795, 24.925], [9.202, 10.315, 20.668], [4.908, 8.499, 17.511], [6.182, 2.669, 14.83], [9.148, 9.193, 24.498], [0.397, 8.045, 24.921], [0.398, 10.488, 24.872], [2.426, 9.333, 16.585], [2.073, 5.056, 20.731], [5.942, 7.332, 15.178], [5.97, 8.609, 20.266], [7.42, 6.313, 21.181], [0.798, 9.142, 20.61], [0.42, 6.325, 21.315], [0.396, 5.238, 24.87], [2.148, 3.943, 24.496], [7.561, 7.551, 19.368], [4.052, 6.511, 21.232], [9.056, 3.599, 19.215], [7.397, 10.486, 24.872], [5.746, 6.375, 19.162], [9.193, 1.136, 19.074], [9.149, 5.197, 22.912], [3.909, 1.123, 21.389], [2.148, 10.446, 22.915], [5.648, 5.197, 22.914], [5.648, 2.472, 23.109], [5.537, 1.268, 19.298], [5.648, 3.944, 24.497], [7.396, 6.608, 23.396], [9.092, 8.329, 20.592], [10.343, 10.01, 16.401], [3.62, 9.498, 20.081], [2.148, 2.471, 23.107], [0.271, 7.997, 18.075], [3.897, 2.796, 24.922], [3.897, 1.357, 23.398], [5.733, 5.034, 20.714], [7.398, 8.045, 24.924], [2.146, 5.197, 22.913], [2.147, 9.193, 24.497], [2.159, 6.889, 19.564], [0.265, 1.13, 21.172], [0.396, 6.607, 23.395], [5.648, 9.193, 24.498], [0.396, 1.357, 23.397], [2.146, 7.723, 23.105], [3.897, 10.487, 24.873], [2.347, 2.183, 19.771], [1.741, 1.03, 15.203], [2.152, 0.317, 20.643], [7.427, 0.861, 21.111], [7.396, 1.357, 23.398], [3.896, 6.608, 23.396], [5.446, 10.455, 20.78], [3.852, 4.096, 20.47], [1.399, 4.435, 18.758], [2.166, 6.526, 16.627], [7.193, 4.609, 16.598], [10.25, 5.316, 17.068], [9.365, 6.91, 15.067], [7.327, 1.94, 17.437], [1.956, 4.837, 16.978], [9.366, 6.307, 19.401], [0.315, 7.6, 19.741], [5.705, 8.812, 15.935], [8.727, 1.528, 15.452], [7.379, 3.735, 21.123], [8.048, 9.499, 18.766], [7.304, 9.545, 16.19], [0.771, 8.209, 15.49], [3.398, 1.345, 17.43], [7.488, 2.95, 15.846], [1.221, 0.341, 18.701], [8.943, 4.05, 15.075], [8.781, 5.785, 16.284], [0.156, 2.493, 15.033], [3.564, 4.134, 17.371], [0.546, 2.29, 17.183], [5.908, 3.737, 19.076], [5.054, 9.988, 14.607], [1.915, 0.485, 16.919], [7.939, 6.936, 17.386], [1.552, 4.178, 15.395]]}, "structure_after_r2SCAN": {"cell_angstrom": [10.5, 10.5, 30.0], "elements": "O Si Si O O O Si O O O O Si O Si Si O Si Si O O O Si Si O O O O O O O O O Si O O O Si Si O O O Si O O O O Si O Si O Si O O O O Si O O Si Si O O Si Si O O Si O Si O O O Hf O O Hf O O Hf O O O Hf Hf Hf O O Hf O O Hf O O Hf O O O Hf O O O O O O Hf Hf O O O O O O O O O O O Hf Hf O O O O O O Hf Hf O O Hf O O Hf Hf Hf O O O O Hf O Hf Hf Hf O O O O O O O Mo O Mo Mo O O O O Gd O Mo O O Mo Gd O O O O Mo O O", "tags": "11011110011110101111101110110111100101000000001100000110011111001001000012212211222112212211122211111112211121121222122111212212221122222111122111111111111111111111111111111", "positions_angstrom": [[1.669, 2.648, 9.433], [1.882, 8.146, 9.243], [0.545, 3.571, 8.676], [0.81, 2.225, 11.923], [10.298, 4.357, 9.882], [8.492, 2.726, 11.623], [4.938, 2.587, 11.49], [4.433, 6.752, 5.089], [5.133, 9.379, 5.585], [8.335, 9.716, 10.296], [4.86, 5.491, 9.331], [9.611, 5.633, 10.63], [9.387, 0.438, 12.396], [8.955, 9.348, 6.725], [5.536, 10.319, 12.957], [5.259, 4.156, 5.145], [0.379, 7.848, 11.913], [8.486, 9.654, 11.912], [1.382, 8.19, 13.083], [5.15, 2.201, 9.894], [8.362, 5.238, 11.612], [8.358, 6.497, 7.979], [3.845, 9.914, 10.811], [5.997, 3.757, 11.874], [3.349, 3.012, 11.596], [4.256, 7.725, 7.526], [9.008, 6.59, 9.459], [0.229, 6.253, 11.595], [6.817, 6.023, 7.903], [5.288, 1.354, 12.481], [9.343, 8.349, 12.22], [7.018, 9.751, 12.579], [5.826, 0.885, 9.172], [9.848, 2.943, 7.701], [9.446, 10.3, 7.939], [4.297, 9.467, 12.312], [4.066, 5.213, 5.523], [2.151, 2.137, 10.889], [5.896, 3.523, 7.555], [5.955, 1.586, 5.63], [10.474, 4.151, 5.412], [6.244, 3.152, 6.009], [1.408, 8.662, 7.762], [2.59, 8.597, 5.522], [10.284, 9.016, 5.8], [8.441, 7.936, 7.299], [7.481, 3.943, 11.239], [9.89, 1.307, 9.97], [6.064, 0.06, 6.243], [7.864, 3.404, 5.823], [1.165, 8.214, 6.229], [2.559, 4.74, 5.075], [1.379, 4.453, 7.578], [7.406, 1.203, 9.024], [2.758, 0.642, 10.836], [1.242, 4.994, 6.027], [0.971, 6.608, 6.058], [2.444, 6.612, 9.049], [9.753, 1.734, 11.523], [8.774, 0.37, 9.262], [5.319, 10.247, 10.196], [7.204, 4.101, 9.648], [9.262, 3.897, 6.487], [3.867, 6.323, 8.316], [3.216, 8.852, 9.821], [5.434, 0.229, 7.743], [4.122, 8.143, 5.928], [0.773, 8.399, 10.39], [6.134, 4.733, 8.616], [9.126, 5.378, 7.129], [7.634, 10.082, 6.086], [3.843, 5.244, 7.122], [1.329, 2.488, 18.697], [6.648, 7.683, 22.582], [6.647, 10.406, 22.388], [5.103, 2.646, 18.431], [10.148, 7.682, 22.58], [8.4, 5.196, 24.343], [9.576, 0.183, 16.719], [1.426, 3.826, 20.414], [10.15, 10.406, 22.389], [1.397, 2.756, 24.393], [10.148, 3.904, 23.97], [10.139, 4.867, 20.31], [8.371, 2.418, 19.058], [4.897, 5.197, 24.344], [10.146, 2.432, 22.58], [5.172, 7.64, 19.081], [4.897, 8.005, 24.395], [8.397, 2.755, 24.399], [10.214, 10.311, 20.162], [5.792, 8.52, 17.194], [7.257, 2.646, 14.29], [10.149, 9.153, 23.972], [1.398, 8.005, 24.395], [1.398, 10.447, 24.346], [3.262, 9.275, 16.173], [3.055, 5.024, 20.232], [6.622, 7.512, 14.685], [6.938, 8.588, 19.793], [8.412, 6.292, 20.671], [1.732, 9.174, 20.214], [1.392, 6.286, 20.818], [1.397, 5.197, 24.344], [3.148, 3.903, 23.97], [8.517, 7.561, 18.912], [5.047, 6.457, 20.756], [10.024, 3.619, 18.671], [8.398, 10.446, 24.346], [6.707, 6.364, 18.691], [10.154, 1.153, 18.554], [10.149, 5.156, 22.386], [4.906, 1.154, 20.841], [3.148, 10.405, 22.389], [6.648, 5.157, 22.387], [6.648, 2.432, 22.583], [6.563, 1.215, 18.807], [6.648, 3.903, 23.97], [8.397, 6.568, 22.87], [10.05, 8.332, 20.132], [11.201, 9.974, 15.964], [4.589, 9.473, 19.672], [3.148, 2.431, 22.581], [1.284, 8.105, 17.689], [4.898, 2.756, 24.396], [4.897, 1.316, 22.872], [6.701, 5.012, 20.21], [8.398, 8.004, 24.397], [3.147, 5.156, 22.387], [3.148, 9.152, 23.971], [3.13, 6.888, 19.148], [1.251, 1.145, 20.671], [1.397, 6.567, 22.869], [6.649, 9.153, 23.972], [1.396, 1.317, 22.87], [3.147, 7.683, 22.579], [4.898, 10.447, 24.347], [3.299, 2.203, 19.259], [2.746, 0.994, 14.727], [3.126, 0.32, 20.14], [8.429, 0.852, 20.62], [8.397, 1.317, 22.872], [4.897, 6.568, 22.869], [6.434, 10.428, 20.29], [4.822, 4.085, 19.955], [2.32, 4.507, 18.2], [3.497, 6.528, 16.244], [8.061, 4.672, 16.031], [11.394, 5.931, 16.246], [9.711, 7.007, 14.473], [8.204, 1.949, 16.962], [3.067, 4.87, 16.517], [10.358, 6.33, 18.899], [1.278, 7.613, 19.328], [6.464, 8.917, 15.593], [9.767, 1.625, 15.068], [8.39, 3.73, 20.62], [9.026, 9.492, 18.282], [8.083, 9.659, 15.735], [1.591, 8.024, 15.291], [4.387, 1.223, 17.0], [8.447, 2.981, 15.432], [2.15, 0.334, 18.255], [10.005, 4.109, 14.82], [9.654, 5.875, 15.764], [1.213, 2.557, 14.489], [4.583, 3.987, 16.918], [1.62, 2.274, 16.697], [6.874, 3.695, 18.625], [5.47, 10.152, 14.582], [2.858, 0.467, 16.453], [8.824, 6.948, 16.969], [2.576, 4.27, 14.934]]}, "run_times": ["melt and quench of 2 cells with the learned potential PET-MAD, 64 runs (173 atoms): 2,677 to 6,083 s each on 4 vCPUs (AMD EPYC, Intel Xeon).", "r²SCAN relaxation in VASP, 128 runs (173 atoms): 1,698 to 10,120 s each on 16 vCPUs (AMD EPYC, Intel Xeon).", "HSE06 single point in VASP, 4 runs (173 atoms): 1,449 to 2,208 s each on 16 vCPUs (AMD EPYC, Intel Xeon)."]}